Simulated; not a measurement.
{"title": "On YF₃(010), one Y atom takes 2 py", "sort": "ligand addition", "process": "A model of a step in thermal atomic layer etching. Materials and reagents are varied systematically, so this pair needn't be a known or workable etch.", "surface": "YF₃(010). The reacting atom is one of the top Y atoms, chosen for its low coordination. It starts with 8 F as neighbours, of which no F is terminal.", "notation": "Each energy is that of its equation's right side less the left, so it's negative where energy is released. What isn't in square brackets is a gas. py is pyridine.", "series": [{"series": "On fluorides and fluorinated surfaces, a metal atom takes 2 py", "what_changes": "the surface", "here": "YF₃(010)"}, {"series": "On YF₃(010), one Y atom takes 2 of a neutral base", "what_changes": "the ligand", "here": "py"}, {"series": "On YF₃(010), one Y atom takes one py after another", "what_changes": "their number", "here": 2}], "method": {"slab": "The slab was cut from the crystal, at r²SCAN+rVV10's lattice, as a stoichiometric and nonpolar one whose ending the learned potential PET-MAD chose. Both its sides were relaxed in r²SCAN+rVV10 before its lowest atoms were held. For this record DFT relaxed all but the 36 held atoms of the slab's 144 (Y₃₆F₁₀₈), in a periodic cell of 13.02 by 13.46 Å at 71° (1.66 nm²) that is 30 Å high.", "dft": "Plane-wave PAW DFT in our DFT code, with a cutoff of 570 eV (around which the plane waves fade out), the Γ point alone, Gaussian smearing of 0.02 eV and a dipole correction. Each gas is one molecule in a box, at the same cutoff. Structures were converged on r²SCAN+rVV10's own forces, to 0.03 eV/Å unless a doubt says otherwise, by our optimiser, in which a learned potential only chooses the next point. Each energy is then a single point with a search for lower electronic states, magnetic ones included. The values in HSE06-D3(BJ), rev-vdW-DF2, RPBE and ωB97M-V are such single points on r²SCAN+rVV10's structures, and not those methods' own minima or saddles. RPBE has no dispersion term, so can put a state that dispersion binds, as it does a large adsorbed molecule, far too high.", "search": "Each changed surface was searched with the potential PET-MAD-S 1.6, learned from r²SCAN without spin, with D3(BJ) added, in 144 to 480 relaxations from random starts, short hot dynamics, ligands placed anew and hops of anions. Only forms in which every ligand is whole and bonded to the reacting atom, and no other metal atom has moved by over 1.6 Å, were counted. Those counts include a deeper search, from new starts and with more moves of anions, for the surface without its Y atom and 3 F. The vacancy was also searched without the limit on moves, which gained 0.1 eV at most. Molecules' shapes and spins were searched with the learned potential OrbMol-v2. DFT relaxed the lowest one or few of each, and its own lowest is given. A lower form may exist.", "crystal": "The bulk crystal is YF₃ in the space group Pnma, relaxed in r²SCAN+rVV10, with a 4×3×5 mesh of k-points."}, "known_errors": ["This sort of step hasn't been checked against measurements on surfaces.", "A search with twice the effort and another seed led DFT to a form of one of the changed surfaces over 0.1 eV lower in 11 of 46 repeated cases (by up to 1.33 eV). Those repeats were made without any deeper search. On halides, slabs with 1.5 to 2.1 times the atoms changed 12 cases' energies by 0.076 eV on average (2.1% of their mean size), and by at most 0.22. VASP, on the same structures and where it found the same total moments, changed 26 cases' energies by 0.035 eV on average (1.3% of their mean size), and by at most 0.18. A finer k-mesh changed 24 cases' energies by 0.007 eV on average (0.2% of their mean size), and by at most 0.08.", "With two or more ligands on the atom, one search alone can miss a far lower form. ", "Molecules and crystals passed our check of the changes between like cases, against measured or tabulated enthalpies, which include the vibrations that these energies lack. r²SCAN+rVV10's mean errors, with their shares of the enthalpies' mean size, were 0.17 eV (5%) for 19 sublimations of halides, 0.10 eV (9%) for 13 gaseous dimers and adducts, 0.31 eV (33%) for 9 gas reactions that each exchange two to four F for Cl (half of it from InF₃ alone) and 0.33 eV (35%) for 4 reactions that form gaseous acetylacetonates. In the first two groups its values mostly lie above the enthalpies. On r²SCAN+rVV10's structures the four shares were 4, 8, 50 and 52% in HSE06-D3(BJ); 11, 10, 39 and 46% in rev-vdW-DF2; 43, 42, 41 and 53% in RPBE; 4, 5, 35 and 24% in ωB97M-V.", "Energies are electronic ones, extrapolated to no smearing, with no zero-point, thermal or entropy terms and no spin–orbit coupling. They hold for this slab and coverage, and the slab's size wasn't varied for this case.", "These are differences between minima. No barrier was calculated, nor any decomposition of the ligands, and each gas is the one written molecule, though some would condense or form larger ones."], "values": [{"quantity": "energy for the atom to leave as its plain halide", "definition": "[the starting surface] → [the surface without its Y atom and 3 F] + YF₃", "eV": {"r²SCAN+rVV10": 6.57, "HSE06-D3(BJ)": 5.97, "rev-vdW-DF2": 5.6, "RPBE": 3.51, "ωB97M-V": 6.66}, "agreement": "The 4 methods with dispersion agree on the sign, and span 1.06 eV, or 16% of r²SCAN+rVV10's value. RPBE, without dispersion, has the same sign as r²SCAN+rVV10."}, {"quantity": "energy of the whole removal from this site", "definition": "[the starting surface] + 2 pyridine → [the surface without its Y atom and 3 F] + YF₃(py)₂", "eV": {"r²SCAN+rVV10": 3.97, "HSE06-D3(BJ)": 3.46, "rev-vdW-DF2": 3.17, "RPBE": 1.67, "ωB97M-V": 4.09}, "agreement": "The 4 methods with dispersion agree on the sign, and span 0.92 eV, or 23% of r²SCAN+rVV10's value. RPBE, without dispersion, has the same sign as r²SCAN+rVV10."}, {"quantity": "energy of the whole removal from the bulk crystal", "definition": "[one Y atom's share of the bulk crystal] + 2 pyridine → YF₃(py)₂", "eV": {"r²SCAN+rVV10": 2.22, "HSE06-D3(BJ)": 1.98, "rev-vdW-DF2": 1.69, "RPBE": 0.78, "ωB97M-V": 2.25}, "agreement": "The 4 methods with dispersion agree on the sign, and span 0.56 eV, or 25% of r²SCAN+rVV10's value. RPBE, without dispersion, has the same sign as r²SCAN+rVV10."}], "notes": ["In 144 relaxations, from the site as it was prepared, the potential found no minimum for the Y atom with 2 py on it, or for a state on the way to it. Most often a ligand was no longer bonded to the reacting atom. So the values that need it aren't given."], "states": {"about": "All of these are r²SCAN+rVV10's, unless a key names another method. An atom's number is its place in the cell, and a bonded neighbour is any atom within about 1.3 times the sum of the covalent radii. A slab's gap and edges are those of the whole thin slab at its k-points, surface states and underside included, so they aren't the material's own. Where a molecule has no bound empty level, its LUMO is a state of its box. The dipole is the whole cell's, and is positive where its positive end is on top. Numbers differ from state to state. Positions are those of the reacting atom, its ligands and their bonded neighbours, or of the atoms around a vacancy, with the vacuum along +z.", "each": [{"state": "the starting surface", "formula": "Y₃₆F₁₀₈", "bonded_neighbours_Å": {"Y27": "8 F at 2.22 to 2.46"}, "bonds_that_tie_it_to_the_surface_Å": {"Y27": [2.22, 2.22, 2.26, 2.27, 2.28, 2.32, 2.39, 2.46]}, "bader_charges_e": {"Y27": 2.43}, "gap_eV": {"r²SCAN+rVV10": 7.86, "HSE06-D3(BJ)": 9.2}, "band_edges_from_the_vacuum_eV": {"r²SCAN+rVV10": {"highest_filled": -9.48, "lowest_empty": -1.62}, "HSE06-D3(BJ)": {"highest_filled": -10.58, "lowest_empty": -1.39}}, "dipole_e_Å": 0.01, "positions_Å": "Y27 10.50 5.57 14.11; F57 12.57 6.51 14.15; F61 10.30 7.43 12.80; F67 8.23 6.51 14.16; F95 11.31 3.32 14.16; F101 11.38 5.33 11.98; F102 9.23 4.24 12.80; F124 10.25 7.39 15.37; F128 9.29 4.20 15.37"}, {"state": "the surface with 1 py on its Y atom", "formula": "Y₃₆C₅H₅NF₁₀₈", "bonded_neighbours_Å": {"Y27": "8 F at 2.26 to 2.47, N145 2.53"}, "bonds_that_tie_it_to_the_surface_Å": {"Y27": [2.26, 2.27, 2.3, 2.33, 2.34, 2.39, 2.44, 2.47]}, "ligands'_bonds_to_metal_atoms_Å": ["py: N145–Y27 2.53"], "rise_from_its_starting_place_Å": 0.15, "bader_charges_e": {"Y27": 2.41, "N145": -1.32, "sum over the ligands": 0.08}, "gap_eV": {"r²SCAN+rVV10": 4.9, "HSE06-D3(BJ)": 5.71}, "dipole_e_Å": 0.65}, {"state": "pyridine", "formula": "C₅H₅N", "bader_charges_e": {"N1": -1.24}}, {"state": "the surface without its Y atom and 3 F", "formula": "Y₃₅F₁₀₅", "other_starts_relaxed_by_dft_lie_higher_by_eV": [0.08, 0.15], "bonded_neighbours_Å": {"F100": "Y27 2.15, Y29 2.22", "F60": "Y11 2.14, Y12 2.28", "F99": "Y12 2.16, Y26 2.18", "F124": "Y11 2.20, Y30 2.24", "F93": "Y25 2.17, Y27 2.21", "Y27": "F100 2.15, F96 2.20, F93 2.21, F103 2.22, F107 2.28, F125 2.28, F102 2.41", "Y11": "F60 2.14, F124 2.20, F70 2.23, F121 2.24, F64 2.25, F66 2.28, F57 2.48", "F56": "Y8 2.17, Y34 2.24"}, "gap_eV": {"r²SCAN+rVV10": 7.24, "HSE06-D3(BJ)": 8.47}, "dipole_e_Å": 0.33, "positions_Å": "Y11 9.01 8.77 13.99; Y27 9.16 2.35 14.03; F56 13.67 7.05 15.16; F60 10.40 7.58 12.88; F93 11.24 2.96 14.44; F99 11.41 5.34 11.85; F100 9.31 4.11 12.81; F124 8.19 6.81 14.54"}, {"state": "YF₃(py)₂", "formula": "YC₁₀H₁₀N₂F₃", "other_starts_relaxed_by_dft_lie_higher_by_eV": [0.19], "bonded_neighbours_Å": {"Y1": "F2 2.02, F3 2.06, F4 2.06, N16 2.48, N5 2.48"}, "bader_charges_e": {"Y1": 2.28, "F2": -0.79, "F3": -0.81, "F4": -0.81, "N5": -1.34, "N16": -1.34}, "homo_lumo_gap_eV": {"r²SCAN+rVV10": 4.96, "HSE06-D3(BJ)": 5.76}, "positions_Å": "Y1 11.73 11.28 7.75; F2 12.05 12.42 6.12; F3 10.41 9.74 7.44; F4 12.80 11.89 9.40; N5 9.83 12.30 8.96; C6 8.57 11.91 8.70; C7 7.48 12.45 9.36; C8 7.69 13.42 10.32; C9 8.99 13.82 10.60; C10 10.03 13.23 9.90; H11 8.47 11.13 7.95; H12 6.48 12.11 9.11; H13 6.86 13.86 10.85; H14 9.20 14.57 11.35; H15 11.07 13.48 10.09; N16 13.43 9.48 7.68; C17 14.61 9.64 8.28; C18 15.59 8.65 8.26; C19 15.32 7.46 7.61; C20 14.09 7.29 6.99; C21 13.16 8.32 7.05; H22 14.75 10.58 8.79; H23 16.53 8.82 8.76; H24 16.06 6.67 7.58; H25 13.83 6.37 6.48; H26 12.18 8.24 6.61"}, {"state": "YF₃", "formula": "YF₃", "bonded_neighbours_Å": {"Y1": "F2 1.99, F4 1.99, F3 1.99"}, "bader_charges_e": {"Y1": 2.32, "F4": -0.77}}]}, "run_times": ["r²SCAN+rVV10 relaxation in our DFT code, with the learned potential PET-MAD choosing the steps, 8 runs (140 to 155 atoms): 48 to 156 s each on 16 vCPUs (AMD EPYC, Intel Xeon).", "r²SCAN+rVV10 single point in our DFT code, with a search for lower electronic states, 8 runs (140 to 155 atoms): 97 to 302 s each on 16 vCPUs (AMD EPYC).", "search for low forms with the learned potential PET-MAD and D3(BJ), 6 runs (140 to 155 atoms): 1,652 to 5,103 s each on 16 vCPUs (AMD EPYC, Intel Xeon).", "search for low forms with the learned potential PET-MAD and D3(BJ) (144 atoms): 2,673 s on 32 vCPUs (AMD EPYC).", "rev-vdW-DF2 single point in our DFT code, with a search for lower electronic states, 4 runs (140 to 155 atoms): 47 to 98 s each on 16 vCPUs (AMD EPYC).", "RPBE single point in our DFT code, with a search for lower electronic states, 4 runs (140 to 155 atoms): 35 to 96 s each on 16 vCPUs (AMD EPYC, AMD EPYC 9755).", "HSE06-D3(BJ) single point in our DFT code, with a search for lower electronic states, 2 runs (140 to 144 atoms): 19 to 22 s each on one H200.", "ωB97M-V single point in our DFT code, with a search for lower electronic states, 2 runs (140 to 144 atoms): 54 s each on one H200.", "HSE06-D3(BJ) single point in our DFT code, with a search for lower electronic states, 2 runs (140 to 155 atoms): 21 to 24 s each on one H100.", "ωB97M-V single point in our DFT code, with a search for lower electronic states, 2 runs (140 to 155 atoms): 56 to 85 s each on one H100.", "search for a molecule's low forms with the learned potential OrbMol-v2, 3 runs (4 to 26 atoms): 13 to 177 s each on 8 vCPUs (AMD EPYC, Intel Xeon).", "r²SCAN+rVV10 relaxation of a molecule in our DFT code, with the learned potential OrbMol-v2 choosing the steps, 4 runs (4 to 26 atoms): 16 to 208 s each on 16 vCPUs (AMD EPYC, Intel Xeon).", "r²SCAN+rVV10 single point of a molecule in our DFT code, with a search for lower electronic states, 2 runs (4 to 11 atoms): 41 to 74 s each on 8 vCPUs (AMD EPYC).", "rev-vdW-DF2 single point of a molecule in our DFT code, with a search for lower electronic states, 2 runs (4 to 11 atoms): 20 to 30 s each on 8 vCPUs (AMD EPYC).", "RPBE single point of a molecule in our DFT code, with a search for lower electronic states, 2 runs (4 to 11 atoms): 12 to 16 s each on 8 vCPUs (AMD EPYC).", "HSE06-D3(BJ) single point of a molecule in our DFT code, with a search for lower electronic states, 2 runs (4 to 11 atoms): 25 to 37 s each on 8 vCPUs (AMD EPYC).", "ωB97M-V single point of a molecule in our DFT code, with a search for lower electronic states, 2 runs (4 to 11 atoms): 92 to 103 s each on 8 vCPUs (AMD EPYC).", "r²SCAN+rVV10 single point of a molecule in our DFT code, with a search for lower electronic states, 2 runs (26 atoms): 111 to 118 s each on 16 vCPUs (AMD EPYC).", "rev-vdW-DF2 single point of a molecule in our DFT code, with a search for lower electronic states (26 atoms): 72 s on 16 vCPUs (AMD EPYC 9755).", "RPBE single point of a molecule in our DFT code, with a search for lower electronic states (26 atoms): 40 s on 16 vCPUs (AMD EPYC 9755).", "HSE06-D3(BJ) single point of a molecule in our DFT code, with a search for lower electronic states (26 atoms): 13 s on one H100.", "ωB97M-V single point of a molecule in our DFT code, with a search for lower electronic states (26 atoms): 59 s on one H100.", "r²SCAN+rVV10 single point of the bulk crystal in our DFT code, with a search for lower electronic states (16 atoms): 11 s on 16 vCPUs (AMD EPYC).", "rev-vdW-DF2 single point of the bulk crystal in our DFT code, with a search for lower electronic states (16 atoms): 7 s on 16 vCPUs (AMD EPYC).", "RPBE single point of the bulk crystal in our DFT code, with a search for lower electronic states (16 atoms): 6 s on 16 vCPUs (AMD EPYC).", "HSE06-D3(BJ) single point of the bulk crystal in our DFT code, with a search for lower electronic states (16 atoms): 19 s on one H100.", "ωB97M-V single point of the bulk crystal in our DFT code, with a search for lower electronic states (16 atoms): 21 s on one H100."]}